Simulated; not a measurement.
{"formula": "BiZn2ScO6", "space_group": "R3", "property": "spontaneous polarisation and its reversal", "method": {"name": "r²SCAN, by the Berry phase along a path from a relaxed non-polar structure, at 0 K", "program": "The DFT code, with our own scripts for that structure, the path, the branch and the barrier", "known_error": "In our tests on 22 ferroelectric phases, the polarisation at 0 K was typically 28% from the one measured at finite temperature and usually too high, by half or more in all five with barriers under 5 meV per atom. At worst it was 6.6 times the measured one in SrBi₂Ta₂O₉ and 3.5 times in Sn₂P₂S₆, or 1.9 and 2.3 times other published values, which we took up only after seeing those misses. No measurement tests the barrier or the field."}, "notes": ["The polarisation is the change from the reference, a non-polar structure halfway to the reversed crystal, on the one branch that the Berry phase follows over 6 points of a path from there to the crystal, which are interpolated and not relaxed. It is the charge that this route carries, and one that moves other atoms, or turns whole molecules, can give another size or the opposite sign.", "The reference was relaxed with its symmetry held, and is given with its own axes, origin and order of sites.", "The shifts of the crystal's sites run from the reference to the crystal, and are measured from the mean of the O atoms.", "The reference is the top of the path. Another route could be easier.", "The ideal field comes from the path's steepest slope of the energy against the polarisation, with the whole crystal turning over at once. Real crystals switch at far lower fields, by moving the walls between domains, if they don't break down first.", "Of four far references that were found, DFT was given only the two that a learned potential, PET-OMat, chose after relaxing each itself. No value here is the potential's.", "References were sought only in the crystal's primitive cell. An antipolar order that needs a larger cell wasn't tried, and could lie far lower, even below the crystal.", "Where a cation has a lone pair, as Pb, Bi and Sn can, r²SCAN can greatly overstate the polar distortion, as it did in PbTiO₃ and Sn₂P₂S₆.", "The values leave out spin–orbit coupling.", "The remaining notes are on the crystal's structure and ground state.", "The gap of an oxide of Zn, Cd, In or tetravalent Sn in r²SCAN is often half the real one."], "caution": "Some of these results are doubtful; see the notes after them.", "structure": {"cell": {"a": 5.319, "c": 14.277}, "sites": [["Bi", "3a", 0, 0, 0], ["Zn", "3a", 0, 0, 0.2152], ["Zn", "3a", 0, 0, 0.7145], ["Sc", "3a", 0, 0, 0.497], ["O", "9b", 0.0047, 0.3064, 0.5977], ["O", "9b", 0.0034, 0.6976, 0.0974]], "relaxed_in": "r²SCAN", "starting_structure": "a calculated one from the Alexandria database"}, "values": {"spontaneous_polarisation_μC_per_cm2": 59.3, "switching_barrier_upper_bound_meV_per_atom": 18.9, "polar_well_depth_upper_bound_meV_per_atom": 18.9, "ideal_switching_field_upper_bound_MV_per_cm": 10.1, "its_components_along_the_axes_μC_per_cm2": {"c": -59.3}, "quanta_between_branches_μC_per_cm2": {"c": 196}, "shifts_along_the_polarisation_Å": {"Bi": 0.2, "Zn1": 0.46, "Zn2": 0.95, "Sc": 0.25, "O1": -0.05, "O2": 0.05}, "reference_band_gap_eV": 1.97, "reference_energy_above_the_crystal_meV_per_atom": 18.9, "reference_structure": {"space_group": "R-3", "cell": {"a": 5.353, "c": 14.44}, "sites": [["Bi", "3a", 0, 0, 0], ["Zn", "6c", 0, 0, 0.2335], ["Sc", "3b", 0, 0, 0.5], ["O", "18f", 0.0085, 0.3611, 0.7532]]}}, "ground_state": {"method": "r²SCAN", "program": "dft", "energy_above_hull_meV_per_atom": 32, "magnetic_order": "none"}, "notes_on_the_results": {"notes": ["The path has a gap at every point that was calculated.", "Another reference, in space group R32, lies 253 meV per atom above the crystal. It gives no polarisation, since it has no gap, or one under 0.15 eV, in r²SCAN (whose gaps are usually too narrow).", "The search went on to far references, which take a large shear, or a shift of over 1.2 Å for some atom or 0.56 Å as a root mean square. Their paths' values are printed only for comparison, since a real crystal may well not switch by so long a route.", "A far one, in space group R-3m, lies 469 meV per atom above the crystal. Its unrelaxed path's barrier is 469 meV per atom, and it carries 59.3 μC/cm².", "A far one, in space group P-1, lies 319 meV per atom above the crystal. Its unrelaxed path's barrier is 786 meV per atom, and it carries 6.1 μC/cm²."]}, "run_times": {"this_property": ["r²SCAN relaxation, 4 runs (10 atoms): from 13 s (5×5×5 k-mesh, 2 steps) to 27 s (98 k-points, 11 steps) on 4 vCPUs (Intel Xeon), summing to 79 s.", "r²SCAN relaxation, 3 runs (10 atoms): from 9 s (7×7×7 k-mesh, 3 steps) to 19 s (100 k-points, 14 steps) on 16 vCPUs (Intel Xeon), summing to 38 s.", "r²SCAN single point, 3 runs (10 atoms): from 16 s (320 k-points) to 29 s (9×9×9 k-mesh) on 4 vCPUs (Intel Xeon), summing to 64 s.", "r²SCAN single point (10 atoms, 294 k-points): 13 s on 16 vCPUs (Intel Xeon).", "r²SCAN single point with band energies, 5 runs (10 atoms): from 6 s (98 k-points, bands at 3 k-points) to 16 s (80 k-points, bands at 45 k-points) on 4 vCPUs (Intel Xeon), summing to 60 s.", "r²SCAN single point with band energies (10 atoms, 80 k-points, bands at 245 k-points): 10 s on 16 vCPUs (Intel Xeon).", "r²SCAN single point with Berry-phase polarisation, 8 runs (10 atoms): from 17 s (7×7×7 k-mesh) to 37 s (9×9×9 k-mesh) on 4 vCPUs (Intel Xeon), summing to 2.9 min.", "r²SCAN single point with Berry-phase polarisation, 17 runs (10 atoms): from 9 s (9×9×9 k-mesh) to 41 s (7×7×7 k-mesh) on 16 vCPUs, summing to 4.7 min.", "The learned potential PET-OMat, screening of polarisation-switching paths (10 atoms, 4 paths): 16 s on 4 vCPUs (Intel Xeon).", "Together these used 2.0 vCPU-hours."]}}